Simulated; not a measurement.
{"formula": "KMgF3", "space_group": "Pm-3m", "property": "the optical frequencies, with the atoms that move in each", "method": {"name": "lattice dynamics at Γ, starting from the crystal as relaxed in PBE0", "program": "our DFT code", "run_in": "PBE0", "as_run": ["Our DFT code calculated the vibrations at Γ by perturbation theory in PBE0, for the relaxed crystal."], "in_general": "The harmonic frequencies at the zone centre of the primitive cell are calculated in the ground state's own method and magnetic order, for a metal or an insulator. They leave out the longitudinal shift, anharmonicity and the rest of the zone, so they can't show that a crystal is stable. Against 15 or more crystals' measurements, r²SCAN's and HSE06's highest frequency was typically 2 or 3% off, more if soft. Our DFT code gives the force constants, or VASP the forces on displaced atoms, from which our own scripts take them. The scripts impose the crystal's symmetry and the acoustic sum rule, and find the modes."}, "notes": ["Our DFT code calculated the vibrations at Γ by perturbation theory in PBE0, for the relaxed crystal."], "structure": {"cell": {"a": 4.004}, "sites": [["K", "1a", 0, 0, 0], ["Mg", "1b", 0.5, 0.5, 0.5], ["F", "3c", 0, 0.5, 0.5]], "relaxed_in": "PBE0", "starting_structure": "a measured one from the Crystallography Open Database"}, "values": {"lowest_optical_vibration_at_Γ_in_cm⁻¹": 148, "highest_vibration_at_Γ_without_the_longitudinal_shift_in_cm⁻¹": 445}, "notes_on_the_results": {"notes": ["Optical vibrations at Γ in cm⁻¹, each with the element that has the largest share of its kinetic energy: 148 (×3, 67% K), 191 (×3, 100% F), 294 (×3, 53% F), 445 (×3, 72% F). In a polar crystal these are the transverse frequencies.", "Each element's frequency in cm⁻¹, if one of its atoms moved in every primitive cell, all in step, with the other atoms held, as a root mean square over sites and directions: K 124, Mg 311 and F 278. The root mean square of all the frequencies at Γ, with the three acoustic ones as zero, is 262 cm⁻¹."]}, "run_times": {"this_calculation": ["Our DFT code, PBE0 DFPT Γ-point phonons with their ground state (5 atoms, 128 k-points): 41 s on 16 vCPUs (AMD EPYC)."]}}